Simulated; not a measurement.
{"material": "Mg₂La on 4H-SiC(000-1)", "family": "contacts to silicon carbide", "design": {"semiconductor": "4H-SiC", "face": "(000-1)", "contact": "Mg2La"}, "name": "Mg₂La on 4H-SiC(000-1)", "semiconductor": "4H-SiC", "semiconductor_face": "(000-1)", "contact": "Mg2La", "contact_structure": "relaxed from COD 2206344", "contact_space_group": "Fd-3m", "spin": "none, so any magnetic order is left out", "terminating_element": null, "segregated_element": null, "method": "Periodic cells of alternating semiconductor and contact, each with two interfaces and its own orientation of the contact, which takes the strain. The learned potential PET-MAD chose each cell's endings and arrangement. Our DFT code then relaxed all but the semiconductor's middle in r²SCAN (PAW, 480 eV). A barrier joins r²SCAN's Fermi level to the bulk's HSE06 band edges through the electrostatic potential in that middle, with spin–orbit coupling in the valence edge. It is the named face's, and the interface energy is the mean of that face's and the opposite one's. The interface energy is against the bulk semiconductor and the strained contact, whose strain energy is the learned potential's, at the chemical potentials given, which are in the middle of any range that is left free, and against the pure element for any added atoms. That with no reservoir has each cell at the potentials that favour it least, of those that the two crystals allow. A relaxation has settled once its forces are under 0.12 eV/Å and the next step promises under 0.03 eV, or once they are under 0.35 eV/Å and two steps have gained under 0.03 eV.", "check_against_measurements": {"summary": "This method failed its comparison with measurements on such contacts. Against 8 published barriers of cleanly laid or reacted contacts on bare 6H-SiC, it was 0.39 eV off (root mean square), and 0.18 eV too high on average. Seven more, on oxygen-covered 3C-SiC, were 0.71 eV too low. Over all 15, the difference between two contacts was 0.51 eV off, which is worse than the 0.41 eV of predicting none, and had the right sign in only 12 of 23 pairs that differ by 0.2 eV or more. Most compounds, and interface energies, are unchecked. The calculated gaps are 0.11 to 0.14 eV under the measured ones in Hara's thesis (Kyoto University). So these values are this method's, and aren't known to be a real contact's.", "properties": {}}, "notes": ["with one cell, the barrier is that of the arrangement found, and another search could give a different one", "on this polar face the barrier is rough, as the potential's slope in the semiconductor's middle is followed in a straight line to the face", "every interface is clean and at 0 K; the search lets the outer 3 to 4 Å of each crystal mix, which for a reactive metal can take up most or all of the contact, as that may be only 11 Å thick", "the search is short and can miss the lowest arrangement, and the barriers have no image lowering or band bending", "the k-mesh is shifted to leave out the zone's centre, so states at a band's very edge aren't sampled; a negative barrier means that the Fermi level lies in the band, and its size is rough", "VASP supplied the band edges' small steps from the k-mesh to the true extrema, and the spin–orbit shift", "the search could add or remove outer atoms, so the element that meets the contact needn't be the one that usually ends this face"], "electron_barrier_eV": 2.51, "hole_barrier_eV": 0.63, "hse06_band_gap_eV": 3.14, "interface_energy_J_per_m2": 1.6, "interface_energy_with_no_reservoir_J_per_m2": 1.89, "values_are": "means over the cells", "cells_without_a_result": 0, "barrier_standard_error_eV": 0.27, "barrier_standard_error_is": "from the 0.27 eV by which such a contact's cells usually scatter", "chemical_potentials_against_the_elements_eV": {"Si": -0.36, "C": -0.36, "Mg": -0.12, "La": -0.23}, "cells": [{"contact_face": "(111)", "contact_strains_percent": [-1.1, -1.1], "area_angstrom2": 32.8, "formula": "C35La5Mg9Si38", "electron_barrier_eV": 2.51, "hole_barrier_eV": 0.63, "interface_energy_J_per_m2": 1.6, "rough_electron_barrier_at_the_opposite_face_eV": 1.54, "k_mesh": [6, 6, 1], "largest_force_eV_per_angstrom": 0.056, "relaxation_settled": true, "thickest_mixed_layer_angstrom": 0.0, "contact_atoms": 14, "contact_atoms_over_3.6_angstrom_from_the_semiconductors": 7, "structure_from_the_learned_potential": {"lattice_angstrom": [[6.152, 0.0, 0.0], [3.076, 5.327, 0.0], [2.311, -0.072, 35.965]], "species": ["Mg", "Mg", "Mg", "La", "Mg", "La", "Si", "Si", "Si", "C", "C", "C", "Si", "Si", "Si", "Si", "C", "C", "C", "C", "Si", "Si", "Si", "Si", "C", "C", "C", "C", "Si", "Si", "Si", "Si", "C", "C", "C", "C", "Si", "Si", "Si", "Si", "C", "C", "C", "C", "Si", "Si", "Si", "Si", "C", "C", "C", "C", "Si", "Si", "Si", "Si", "C", "C", "C", "C", "Si", "Si", "Si", "Si", "C", "C", "C", "C", "Si", "Si", "Si", "Si", "C", "C", "C", "C", "Si", "Si", "Si", "La", "Mg", "Mg", "Mg", "La", "Mg", "Mg", "La"], "cartesian_positions_angstrom": [[6.268, 3.538, -15.114], [1.729, 0.836, -14.961], [4.733, 0.832, -14.975], [3.263, 3.542, -13.002], [6.289, 1.813, -12.569], [6.303, 5.188, -11.312], [1.785, 2.552, -10.499], [4.843, 2.703, -10.232], [6.259, 0.068, -10.342], [3.185, 3.602, -9.782], [1.584, 0.938, -9.703], [4.772, 0.941, -9.714], [4.603, 0.881, -7.888], [1.555, 0.919, -7.859], [3.086, 3.57, -7.871], [6.086, 3.526, -7.923], [7.653, 4.413, -7.301], [4.605, 4.47, -7.242], [3.091, 1.807, -7.246], [6.133, 1.782, -7.222], [3.068, 1.765, -5.356], [4.59, 4.437, -5.346], [6.151, 1.777, -5.337], [7.664, 4.426, -5.376], [4.609, 0.873, -4.731], [6.134, 3.553, -4.719], [1.531, 0.885, -4.709], [3.044, 3.542, -4.728], [4.614, 0.888, -2.832], [6.152, 3.552, -2.832], [1.538, 0.888, -2.832], [3.076, 3.552, -2.832], [0.0, 0.0, -2.209], [7.69, 2.664, -2.209], [6.152, 5.327, -2.209], [4.614, 2.664, -2.209], [0.0, 0.0, -0.315], [7.69, 2.664, -0.315], [6.152, 5.327, -0.315], [4.614, 2.664, -0.315], [4.614, 0.888, 0.315], [6.152, 3.552, 0.315], [1.538, 0.888, 0.315], [3.076, 3.552, 0.315], [4.614, 0.888, 2.203], [6.152, 3.552, 2.203], [1.538, 0.888, 2.203], [3.076, 3.552, 2.203], [3.076, 1.776, 2.826], [4.614, 4.44, 2.826], [6.152, 1.776, 2.826], [7.69, 4.44, 2.826], [3.076, 1.771, 4.728], [4.621, 4.44, 4.724], [6.158, 1.774, 4.719], [7.689, 4.431, 4.722], [4.623, 0.882, 5.345], [6.153, 3.544, 5.356], [1.534, 0.886, 5.35], [3.082, 3.553, 5.347], [1.538, 0.882, 7.25], [3.074, 3.553, 7.25], [4.612, 0.876, 7.251], [6.148, 3.551, 7.258], [3.072, 0.0, 7.872], [4.608, 2.654, 7.86], [1.538, 2.658, 7.864], [0.003, -0.0, 7.91], [6.155, 5.293, 9.78], [7.664, 2.673, 9.778], [4.635, 2.666, 9.775], [0.005, -0.004, 9.83], [6.147, 3.543, 10.369], [1.546, 0.887, 10.4], [4.614, 0.882, 10.406], [3.076, 3.54, 10.4], [1.87, 1.068, 12.262], [4.29, 1.064, 12.27], [3.079, 3.172, 12.264], [6.156, 3.534, 13.002], [1.504, 0.832, 14.919], [4.605, 0.868, 14.953], [3.097, 3.534, 14.997], [6.243, 3.526, 16.582], [5.901, 0.052, 17.937], [5.836, 6.744, 18.229], [2.352, -1.864, 19.299]]}, "structure_relaxed_in_r2scan": {"lattice_angstrom": [[6.152, 0.0, 0.0], [3.076, 5.327, 0.0], [2.73, -0.088, 36.241]], "species": ["Mg", "Mg", "Mg", "La", "Mg", "La", "Si", "Si", "Si", "C", "C", "C", "Si", "Si", "Si", "Si", "C", "C", "C", "C", "Si", "Si", "Si", "Si", "C", "C", "C", "C", "Si", "Si", "Si", "Si", "C", "C", "C", "C", "Si", "Si", "Si", "Si", "C", "C", "C", "C", "Si", "Si", "Si", "Si", "C", "C", "C", "C", "Si", "Si", "Si", "Si", "C", "C", "C", "C", "Si", "Si", "Si", "Si", "C", "C", "C", "C", "Si", "Si", "Si", "Si", "C", "C", "C", "C", "Si", "Si", "Si", "La", "Mg", "Mg", "Mg", "La", "Mg", "Mg", "La"], "cartesian_positions_angstrom": [[6.338, 3.603, -15.09], [1.752, 0.932, -15.075], [4.783, 0.929, -15.083], [3.274, 3.61, -12.966], [6.324, 1.826, -12.576], [6.301, 5.213, -11.342], [1.784, 2.568, -10.483], [4.854, 2.728, -10.209], [6.247, 0.066, -10.348], [3.184, 3.597, -9.771], [1.598, 0.939, -9.712], [4.744, 0.952, -9.722], [4.621, 0.876, -7.884], [1.57, 0.898, -7.869], [3.084, 3.551, -7.866], [6.109, 3.511, -7.883], [7.669, 4.416, -7.294], [4.61, 4.447, -7.244], [3.098, 1.782, -7.244], [6.161, 1.754, -7.228], [3.084, 1.776, -5.352], [4.616, 4.44, -5.347], [6.157, 1.772, -5.346], [7.681, 4.429, -5.364], [4.616, 0.879, -4.729], [6.15, 3.548, -4.721], [1.545, 0.887, -4.722], [3.074, 3.553, -4.729], [4.614, 0.888, -2.832], [6.152, 3.552, -2.832], [1.538, 0.888, -2.832], [3.076, 3.552, -2.832], [0.0, 0.0, -2.209], [7.69, 2.664, -2.209], [6.152, 5.327, -2.209], [4.614, 2.664, -2.209], [0.0, 0.0, -0.315], [7.69, 2.664, -0.315], [6.152, 5.327, -0.315], [4.614, 2.664, -0.315], [4.614, 0.888, 0.315], [6.152, 3.552, 0.315], [1.538, 0.888, 0.315], [3.076, 3.552, 0.315], [4.614, 0.888, 2.203], [6.152, 3.552, 2.203], [1.538, 0.888, 2.203], [3.076, 3.552, 2.203], [3.076, 1.776, 2.826], [4.614, 4.44, 2.826], [6.152, 1.776, 2.826], [7.69, 4.44, 2.826], [3.071, 1.774, 4.728], [4.609, 4.438, 4.724], [6.147, 1.774, 4.724], [7.685, 4.438, 4.724], [4.611, 0.884, 5.352], [6.147, 3.549, 5.346], [1.53, 0.884, 5.352], [3.071, 3.552, 5.352], [1.527, 0.883, 7.247], [3.066, 3.549, 7.247], [4.605, 0.883, 7.247], [6.142, 3.547, 7.239], [3.066, -0.004, 7.853], [4.603, 2.659, 7.853], [1.529, 2.659, 7.853], [-0.01, -0.005, 7.89], [6.137, 5.285, 9.753], [7.644, 2.676, 9.753], [4.629, 2.675, 9.754], [-0.015, -0.006, 9.805], [6.136, 3.545, 10.385], [1.53, 0.886, 10.369], [4.59, 0.885, 10.37], [3.06, 3.536, 10.371], [1.852, 1.073, 12.229], [4.266, 1.063, 12.234], [3.05, 3.166, 12.235], [6.085, 3.523, 12.981], [1.402, 0.83, 14.899], [4.517, 0.831, 14.94], [2.96, 3.522, 14.942], [6.039, 3.504, 16.546], [5.981, -0.064, 18.054], [5.994, 7.066, 18.091], [2.908, -1.801, 19.419]]}}], "notes_on_the_results": {"notes": ["the search could add or remove atoms at the chemical potentials given, as if from a reservoir, and the interface energy includes what that gained; had the two crystals been their only source, with pure elements left over, the same cells would give 1.89 J/m², or less if those elements reacted in turn"]}, "run_times": ["structure search with the learned potential PET-MAD (87 atoms): 556 s on 16 vCPUs (AMD EPYC).", "r²SCAN relaxation in our DFT code (87 atoms): 153 s on 16 vCPUs (AMD EPYC).", "r²SCAN single point in our DFT code (87 atoms): 176 s on 16 vCPUs (AMD EPYC)."]}